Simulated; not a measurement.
{"material": "amorphous SiO₂/largely crystalline HfO₂ with an oxide layer of 50% Ge and 50% Ti", "family": "dipole layers between amorphous silica and largely crystalline hafnia", "design": {"dopant": "Ge", "codopant": "Ti", "share": 50}, "added_cations_1e14_per_cm2": {"Ge": 3.63, "Ti": 3.63}, "method": "Learned potentials made this structure. NEP89 quenched the two films, and PET-MAD relaxed them, and then, with every mass set to 25 u, melted the middle of the stack at 5000 K, held it at 3200 K for 4.5 ps, cooled it to 1400 K in 9 ps and then to 100 K, and relaxed it. r²SCAN at 500 eV (PAW, Γ point, dipole correction) then relaxed it for up to 12 steps, towards 0.12 eV/Å. Atoms tagged 0 stayed where the potentials put them, and those tagged 2 moved as one body. The undoped stacks' and crystalline oxides' values were calculated beforehand in the DFT code, with the same PAW files. A threshold shift is the vacuum step of a blank, which is the same stack with a layer of HfO₂, less this stack's.", "check_against_measurements": "This method missed its check: for six elements, differences between mean shifts were 0.32 V off, where 0.25 was allowed and predicting no change gives 0.44. That supports a large change's direction, and not its size. The other quantities are unchecked. No measured shift was compared for Ge. Measured with Ti alone, in other stacks: about +0.25 V for 1 nm of its oxide (Maeng et al., Applied Physics Letters 96, 082905, 2010).", "limits": "There is no silicon channel, gate metal or fixed charge, and the layer was put at the interface by hand. The potentials have no explicit long-range electrostatics. PET-MAD's energies favour large dipoles more than r²SCAN's do, so it probably exaggerates differences between layers. The slab's free faces can set its gap. The melt's height is fixed by an assumed volume for each oxide, which the added thickness mostly repeats.", "note": "This is one small glass. Its step scatters from glass to glass by 0.6 to 1.2 V, depending on the layer, so only the mean of many is a prediction. A state's shares are as the DFT code divides it among the atoms, and another division would give other shares.", "zero_of_the_shifts": "The blank only adds HfO₂ to HfO₂, which should shift nothing, yet its vacuum step lies 0.26 ± 0.05 V from that of the stack with no layer, for an unknown cause. So the zero of these shifts is unsure by about that much, and those from the blank were mostly more negative than the measured ones. This layer's mean shift is negative from the blank and positive from the stack with no layer, so the calculation doesn't show which way it moves a threshold.", "threshold_shift_of_all_cells_V": {"mean": -0.12, "standard_error": 0.07, "cells": 124, "mean_from_the_stack_with_no_layer": 0.134}, "r2SCAN": {"vacuum_step_hafnia_less_silica_eV": -2.379, "slab_gap_eV": 3.373, "highest_filled_state_shares": {"Si": 0.02, "O": 0.94, "Hf": 0.02, "Ti": 0.02, "Ge": 0.0}, "lowest_empty_state_shares": {"Si": 0.0, "O": 0.22, "Hf": 0.07, "Ti": 0.72, "Ge": 0.0}, "threshold_shift_V": 0.074, "largest_force_left_eV_per_angstrom": 0.091, "dopants": {"Ge": {"effective_coordination_number": 4.16, "oxygen_bond_angstrom": 1.771, "share_of_its_oxygens_on_Si": 0.33, "share_of_its_oxygens_on_Hf": 0.47}, "Ti": {"effective_coordination_number": 4.49, "oxygen_bond_angstrom": 1.883, "share_of_its_oxygens_on_Si": 0.43, "share_of_its_oxygens_on_Hf": 0.67}}, "Si_O_Si_bridges": 40, "oxygens_on_one_Si": 16, "O_O_bonds": 0}, "structure_from_the_learned_potentials": {"cell_angstrom": [10.5, 10.5, 29.0], "elements": "Si O Si Si Si O O Si O O Si O O O O O Si O Si O O O O Si O Si Si O O O O Si O O O Si Si Si O O O Si Si Si Si O Si O O O O O O Si O O Si O O O O O O O O O Si O O Si O O Hf Hf O O O O Hf O Hf O O O O O O O Hf O O O O Hf Hf O O O Hf Hf O O Hf Hf O O O Hf O O O O O O O Hf Hf O Hf O O O O O O O O Hf O Hf O Hf Hf O O Hf O Hf O Hf O Hf Hf O O Ti O O O Ge O O Ge O O O Ge O O O Ti O Ge O O Ti Ti O", "tags": "000101000001100001110101011000110100001110110110101011000011010011101011212221211122111211212222122122212211221122212211112211121211211221221111111111111111111111111111", "positions_angstrom": [[4.517, 4.554, 6.193], [3.075, 4.313, 6.887], [4.161, 9.939, 6.21], [0.505, 5.784, 16.186], [8.043, 7.101, 6.276], [4.384, 0.455, 10.182], [4.951, 3.144, 5.537], [3.866, 0.668, 8.691], [1.1, 3.578, 8.553], [8.564, 9.489, 8.642], [5.426, 1.963, 6.554], [7.494, 5.058, 14.312], [10.442, 0.743, 10.515], [9.339, 2.092, 8.281], [1.422, 2.11, 6.446], [8.844, 5.83, 5.679], [1.598, 0.598, 7.027], [4.54, 8.648, 14.345], [3.889, 1.14, 11.549], [1.187, 9.841, 12.338], [9.036, 8.365, 6.338], [5.31, 4.782, 11.896], [6.899, 2.22, 7.119], [4.712, 7.239, 13.571], [2.257, 0.732, 8.505], [6.074, 6.032, 11.206], [0.264, 8.463, 12.297], [7.51, 6.721, 7.774], [4.508, 1.939, 7.908], [8.569, 0.456, 6.385], [9.478, 8.696, 13.239], [1.851, 6.181, 13.787], [5.689, 4.797, 7.3], [1.535, 4.56, 13.781], [2.621, 10.382, 5.991], [6.006, 6.187, 8.072], [9.541, 4.578, 6.395], [8.461, 1.982, 6.9], [5.622, 7.257, 12.188], [5.652, 6.208, 9.648], [1.668, 6.597, 15.387], [9.264, 9.726, 7.174], [5.84, 3.416, 12.558], [9.054, 4.765, 14.28], [1.624, 3.633, 7.0], [2.354, 1.56, 11.281], [0.964, 0.88, 11.789], [5.227, 0.574, 5.739], [4.449, 0.301, 15.618], [0.638, 4.596, 6.136], [9.505, 4.808, 12.728], [5.017, 7.252, 7.352], [0.93, 7.091, 12.791], [8.395, 9.898, 13.105], [9.304, 4.631, 8.028], [4.519, 5.859, 5.202], [5.155, 7.275, 5.725], [0.322, 10.137, 7.219], [7.666, 5.666, 11.103], [3.906, 0.101, 12.788], [6.736, 7.377, 5.341], [9.494, 3.282, 14.816], [4.384, 8.617, 5.304], [4.37, 9.854, 7.85], [9.723, 5.896, 15.214], [9.499, 3.698, 10.422], [8.511, 4.344, 11.546], [8.979, 3.137, 5.878], [3.306, 6.533, 13.221], [10.008, 3.449, 8.914], [4.931, 2.29, 11.878], [8.908, 0.576, 14.084], [3.722, 2.888, 22.278], [1.809, 6.632, 19.684], [8.966, 1.477, 21.792], [3.724, 1.515, 23.752], [1.975, 4.005, 21.975], [2.497, 5.086, 18.69], [0.224, 2.891, 22.273], [6.999, 8.886, 16.338], [5.484, 1.182, 19.713], [9.009, 8.259, 18.427], [5.471, 1.477, 21.792], [3.72, 6.775, 23.723], [3.636, 10.437, 20.027], [0.208, 7.948, 20.154], [5.377, 10.343, 18.181], [1.977, 9.262, 21.964], [6.997, 3.869, 18.266], [7.41, 3.249, 12.103], [7.223, 4.336, 23.796], [0.299, 2.527, 20.072], [3.719, 4.333, 23.798], [0.226, 8.145, 22.244], [5.471, 5.484, 23.361], [8.971, 4.003, 21.981], [0.907, 4.207, 16.399], [3.729, 9.571, 23.782], [8.976, 0.221, 23.369], [7.165, 9.256, 18.284], [5.471, 4.003, 21.986], [0.225, 4.336, 23.79], [7.226, 8.142, 22.248], [5.244, 2.188, 15.854], [0.222, 6.775, 23.716], [5.468, 6.73, 21.77], [2.414, 0.157, 17.737], [9.061, 6.606, 19.674], [5.48, 9.26, 21.967], [1.975, 6.735, 21.765], [5.362, 2.383, 18.043], [6.762, 5.54, 17.126], [7.22, 1.517, 23.753], [0.227, 9.573, 23.782], [0.225, 1.516, 23.743], [8.903, 1.447, 19.492], [3.727, 8.143, 22.245], [7.22, 6.776, 23.724], [8.628, 1.614, 15.752], [0.161, 5.318, 20.043], [0.336, 1.548, 15.996], [7.306, 0.123, 19.875], [8.967, 6.732, 21.766], [7.229, 9.572, 23.787], [7.145, 2.626, 20.042], [3.742, 2.538, 20.088], [0.174, 0.083, 19.402], [1.974, 5.484, 23.354], [7.232, 7.876, 20.11], [7.22, 2.889, 22.279], [8.404, 0.668, 17.653], [5.68, 6.558, 19.663], [8.972, 5.483, 23.356], [0.103, 6.121, 17.756], [7.511, 5.393, 19.605], [5.478, 0.221, 23.371], [1.979, 1.479, 21.79], [0.511, 3.991, 18.45], [8.975, 9.26, 21.964], [1.978, 0.221, 23.368], [2.766, 2.001, 14.717], [2.022, 1.276, 19.624], [3.755, 9.135, 18.538], [4.371, 4.012, 16.529], [8.183, 10.224, 11.498], [3.774, 3.738, 18.261], [5.404, 7.896, 18.238], [7.105, 3.129, 16.313], [5.098, 4.724, 19.122], [1.221, 0.092, 16.382], [5.516, 3.336, 14.174], [9.055, 3.251, 18.284], [3.217, 0.265, 14.358], [0.032, 9.429, 16.831], [6.952, 9.375, 13.562], [1.852, 8.223, 18.384], [0.149, 9.01, 18.531], [0.612, 1.88, 13.046], [6.738, 0.91, 15.351], [1.929, 9.809, 14.988], [1.075, 2.897, 14.5], [2.093, 2.675, 18.184], [9.331, 9.852, 10.232], [5.303, 6.323, 14.77], [10.24, 8.416, 10.731], [6.15, 4.991, 15.523], [6.038, 9.622, 15.069], [3.71, 7.572, 20.073]]}, "structure_after_r2SCAN": {"cell_angstrom": [10.5, 10.5, 29.0], "elements": "Si O Si Si Si O O Si O O Si O O O O O Si O Si O O O O Si O Si Si O O O O Si O O O Si Si Si O O O Si Si Si Si O Si O O O O O O Si O O Si O O O O O O O O O Si O O Si O O Hf Hf O O O O Hf O Hf O O O O O O O Hf O O O O Hf Hf O O O Hf Hf O O Hf Hf O O O Hf O O O O O O O Hf Hf O Hf O O O O O O O O Hf O Hf O Hf Hf O O Hf O Hf O Hf O Hf Hf O O Ti O O O Ge O O Ge O O O Ge O O O Ti O Ge O O Ti Ti O", "tags": "000101000001100001110101011000110100001110110110101011000011010011101011212221211122111211212222122122212211221122212211112211121211211221221111111111111111111111111111", "positions_angstrom": [[4.517, 4.554, 6.193], [3.075, 4.313, 6.887], [4.161, 9.939, 6.21], [0.661, 5.488, 16.118], [8.043, 7.101, 6.276], [4.446, 0.388, 10.14], [4.951, 3.144, 5.537], [3.866, 0.668, 8.691], [1.1, 3.578, 8.553], [8.564, 9.489, 8.642], [5.426, 1.963, 6.554], [7.527, 4.97, 14.445], [10.536, 0.646, 10.389], [9.339, 2.092, 8.281], [1.422, 2.11, 6.446], [8.844, 5.83, 5.679], [1.598, 0.598, 7.027], [4.649, 8.348, 14.367], [3.94, 0.922, 11.549], [1.118, 9.76, 12.324], [9.036, 8.365, 6.338], [5.332, 4.501, 11.783], [6.899, 2.22, 7.119], [4.738, 6.944, 13.588], [2.257, 0.732, 8.505], [6.087, 5.811, 11.175], [0.246, 8.349, 12.249], [7.51, 6.721, 7.774], [4.508, 1.939, 7.908], [8.569, 0.456, 6.385], [9.422, 8.531, 13.157], [1.872, 6.014, 13.68], [5.689, 4.797, 7.3], [1.54, 4.398, 13.646], [2.621, 10.382, 5.991], [6.006, 6.187, 8.072], [9.541, 4.578, 6.395], [8.461, 1.982, 6.9], [5.722, 6.953, 12.276], [5.648, 6.148, 9.653], [1.775, 6.35, 15.307], [9.264, 9.726, 7.174], [5.905, 3.201, 12.547], [9.072, 4.599, 14.318], [1.624, 3.633, 7.0], [2.423, 1.423, 11.322], [0.975, 0.785, 11.714], [5.227, 0.574, 5.739], [4.518, 0.14, 15.397], [0.638, 4.596, 6.136], [9.474, 4.732, 12.764], [5.017, 7.252, 7.352], [0.944, 6.996, 12.765], [8.406, 9.792, 13.024], [9.304, 4.631, 8.028], [4.519, 5.859, 5.202], [5.155, 7.275, 5.725], [0.322, 10.137, 7.219], [7.668, 5.457, 11.042], [3.894, -0.262, 12.65], [6.736, 7.377, 5.341], [9.533, 3.099, 14.784], [4.384, 8.617, 5.304], [4.37, 9.854, 7.85], [9.812, 5.671, 15.266], [9.565, 3.612, 10.447], [8.549, 4.199, 11.56], [8.979, 3.137, 5.878], [3.326, 6.352, 13.098], [10.008, 3.449, 8.914], [5.034, 1.972, 12.026], [8.951, 0.428, 14.027], [3.886, 2.364, 22.111], [1.962, 6.182, 19.518], [9.129, 0.953, 21.626], [3.888, 0.991, 23.585], [2.139, 3.482, 21.809], [2.641, 4.622, 18.57], [0.387, 2.367, 22.106], [7.172, 8.501, 16.112], [5.638, 0.676, 19.54], [9.151, 7.803, 18.255], [5.635, 0.953, 21.625], [3.884, 6.251, 23.556], [3.806, 9.953, 19.856], [0.35, 7.474, 19.997], [5.511, 9.922, 17.951], [2.141, 8.738, 21.797], [7.14, 3.43, 18.248], [7.485, 3.078, 12.135], [7.387, 3.812, 23.63], [0.454, 2.039, 19.911], [3.883, 3.809, 23.631], [0.39, 7.622, 22.077], [5.635, 4.96, 23.195], [9.135, 3.479, 21.814], [1.056, 3.898, 16.259], [3.892, 9.048, 23.615], [9.139, -0.303, 23.203], [7.305, 8.797, 18.072], [5.634, 3.479, 21.819], [0.389, 3.812, 23.624], [7.389, 7.618, 22.081], [5.408, 1.918, 15.78], [0.386, 6.251, 23.549], [5.632, 6.206, 21.603], [2.528, -0.259, 17.585], [9.227, 6.131, 19.511], [5.644, 8.736, 21.8], [2.139, 6.211, 21.599], [5.531, 1.958, 17.934], [6.68, 5.245, 17.308], [7.384, 0.994, 23.586], [0.391, 9.049, 23.615], [0.388, 0.993, 23.576], [9.066, 0.959, 19.348], [3.891, 7.619, 22.079], [7.384, 6.252, 23.558], [8.756, 1.385, 15.733], [0.319, 4.823, 19.908], [0.426, 1.244, 15.928], [7.442, -0.378, 19.698], [9.131, 6.208, 21.6], [7.393, 9.048, 23.62], [7.308, 2.122, 19.907], [3.886, 2.033, 19.939], [0.315, -0.4, 19.257], [2.138, 4.96, 23.188], [7.389, 7.38, 19.919], [7.384, 2.365, 22.112], [8.574, 0.244, 17.531], [5.861, 6.094, 19.408], [9.136, 4.959, 23.19], [0.316, 5.753, 17.713], [7.71, 4.882, 19.566], [5.642, -0.303, 23.204], [2.142, 0.955, 21.624], [0.666, 3.537, 18.31], [9.139, 8.736, 21.798], [2.142, -0.303, 23.201], [2.724, 1.773, 14.452], [2.163, 0.793, 19.458], [3.895, 8.688, 18.35], [4.506, 3.674, 16.528], [8.264, 10.201, 11.444], [3.922, 3.286, 18.25], [5.546, 7.506, 18.042], [7.239, 2.922, 16.26], [5.221, 4.213, 19.177], [1.29, -0.245, 16.26], [5.64, 3.164, 14.17], [9.21, 2.794, 18.123], [3.236, 0.066, 14.204], [0.159, 9.024, 16.67], [6.911, 9.35, 13.411], [1.994, 7.799, 18.234], [0.286, 8.543, 18.355], [0.509, 1.819, 12.892], [6.871, 0.614, 15.465], [2.026, 9.534, 14.856], [1.106, 2.726, 14.36], [2.241, 2.232, 18.052], [9.392, 9.789, 10.181], [5.156, 5.963, 14.822], [10.258, 8.321, 10.674], [6.157, 4.758, 15.599], [6.119, 9.376, 14.997], [3.878, 7.086, 19.873]]}, "run_times": ["melt and quench of 2 cells with the learned potential PET-MAD, 64 runs (168 atoms): 2,103 to 5,665 s each on 4 vCPUs (AMD EPYC, Intel Xeon).", "r²SCAN relaxation, 126 runs (168 atoms): 106 to 608 s each on 16 vCPUs (AMD EPYC, Intel Xeon).", "HSE06 single point, 4 runs (168 atoms): 455 to 755 s each on 16 vCPUs (AMD EPYC)."]}